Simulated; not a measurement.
{"formula": "MgPd6As", "space_group": "P4/mmm", "property": "plasma frequency and Fermi velocity", "method": {"name": "r²SCAN", "program": "The DFT code and BoltzTraP2 26.3.1", "known_error": "In our tests on 28 metals, its plasma frequencies missed the measured ones by 13% in the median and were mostly too high, most of all in the magnets Fe and FeSn, at 1.7 and 2.6 times the measured."}, "notes": ["BoltzTraP2 interpolated the bands from 1026 irreducible k-points. The sums over the Fermi surface are at 300 K, without spin–orbit coupling. The plasma frequency is Drude's, unscreened. All electrons are taken to have one mean free path λ, which isn't calculated. Correlations that make electrons heavier are left out."], "structure": {"cell": {"a": 3.909, "c": 7.904}, "sites": [["Mg", "1a", 0, 0, 0], ["Pd", "1c", 0.5, 0.5, 0], ["Pd", "1d", 0.5, 0.5, 0.5], ["Pd", "4i", 0, 0.5, 0.2538], ["As", "1b", 0, 0, 0.5]], "relaxed_in": "r²SCAN", "starting_structure": "a calculated one from the Alexandria database"}, "values": {"plasma_frequency_eV": 4.12, "rms_fermi_velocity_1e5_m_per_s": 3.87, "resistivity_times_mean_free_path_1e-16_ohm_m2": 13.5, "lowest_plasma_frequency_eV": 3.98, "highest_plasma_frequency_eV": 4.37, "resistivity_times_mean_free_path_along_best_axis_1e-16_ohm_m2": 12.3, "resistivity_times_mean_free_path_along_worst_axis_1e-16_ohm_m2": 14.3}, "ground_state": {"method": "r²SCAN", "program": "dft", "energy_above_hull_meV_per_atom": 111, "magnetic_order": "none"}, "notes_on_the_results": {"notes": ["The plasma frequency is 3.98 eV in the ab plane and 4.37 along c, with a root mean square of 4.12. On their own k-mesh, these sums have 0.65 states per eV and atom at the Fermi level.", "The resistivity times λ is 14.3 × 10⁻¹⁶ Ω m² in the ab plane and 12.3 along c, with a harmonic mean of 13.5."]}, "run_times": {"this_property": ["r²SCAN single point with band energies, 2 runs (8 atoms, 384 k-points): 11 s (bands at 72 k-points) and 14 s (bands at 168 k-points) on 4 vCPUs.", "r²SCAN single point with band energies, 5 runs (8 atoms, 384 k-points): from 10 s (bands at 405 k-points) to 18 s (bands at 1,026 k-points) on 16 vCPUs (AMD EPYC), summing to 66 s.", "BoltzTraP2, band interpolation and Boltzmann transport, 4 runs (8 atoms, 8 bands): from 7 s (72 irreducible k-points) to 19 s (1,026 irreducible k-points) on 4 vCPUs (Intel Xeon), summing to 46 s.", "Together these used 22 vCPU-minutes."]}}